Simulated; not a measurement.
{"fragment": "SiCl2", "formula": "SiCl2", "covered_by": "N*, 6 in the cell, or 4.8 a nm²", "face": "tetragonal WSi₂(112)", "about": "Part of a network of reactions for the thermal atomic layer deposition of WSi2 on itself. The slab was cut from the crystal at rev-vdW-DF2's lattice (a = 3.226, c = 7.858 Å), and is 8.4 Å thick, with its lowest 57% of atoms held and Si outermost. In rev-vdW-DF2 it had the lowest surface energy of 19 endings of 9 low-index faces that aren't polar, each in its smallest cell, at chemical potentials midway between those of the film's equilibria with its two neighbouring solids. In rev-vdW-DF2's tests of this slab with Cl, CO and an adatom, a finer k-mesh than the energies' moved an energy of adsorption by up to 0.005 eV (0.3%), a wider cell (where the site was the same) by 0.04 eV (2.4%), and more held layers by 0.09 eV (5.5%), where the percentages are of those energies' mean size. Its outer atoms shift off their symmetric places, in patterns that lie within 0.02 eV a cell of one another. The film is taken to be this form of the crystal, though it may grow in another, or be amorphous.", "method": "Plane-wave PAW DFT in our DFT code. rev-vdW-DF2 made the structures and vibrations, from starts that learned potentials proposed, and r²SCAN+rVV10, optB88-vdW and RPBE are single points on those structures. optB88-vdW is close kin to rev-vdW-DF2, so their agreement shows little. RPBE has no dispersion, so it binds large fragments too weakly, to the slab and to each other. A star marks what is adsorbed. Energies are electronic, with no zero-point energy unless they say so. PET-MAD ran with D3 dispersion. The slab is W24Si60, with its lowest 48 atoms held, in a cell of 1.24 nm² by 25 Å, with a dipole correction. Its k-mesh is 2×2 shifted for structures and 3×3 for energies, which are extrapolated from a Gaussian smearing of 0.2 eV. Each energy had a search for lower electronic states. rev-vdW-DF2's also tested for a magnet, and the other methods have spin only where it found one. In a bond or a structure the slab's atoms are marked (s) and the layer's (l), and z is from the slab's highest atom under the layer alone. Atoms count as bonded within 1.22 times the sum of their covalent radii plus 0.1 Å, and hollows of different stacking aren't told apart. Wavenumbers are with the slab held still, so by the reduced mass the stretch of a bond to one of its atoms is too low, by up to about half where that atom is much the lighter. The layer is held still too, so the stretch of a heavy atom's bond to one of its light atoms can be several times too low. The layer's copies are spectators, and whatever the equation names is added to them. Every structure has that same count, which stay whole on the slab but are arranged anew, and its energy is taken against the layer alone, as its own search arranged it, which needn't be the lowest way. What is added can squeeze the spectators into the rest of a small cell, which can cost more than on a wide face at this coverage. Only a metal atom that is added, bare or in a complex, may bond to spectators, and not if one of its ligands is their like. Any other bond to one counts as another species, and so as another step. Whether such a layer would form, or last at a process's temperature, isn't tested here.", "the_layer_alone_in_rev-vdW-DF2": {"copies_by_their_bonds": {"N to 2 Si and 1 W": 5, "N to 3 Si": 1}, "it_rebuilds_the_face": "It moves atoms of the slab by up to about 1.1 Å."}, "known_errors": ["Against 9 binding energies of H, O and small molecules on Ru, Rh and Ir, derived from measurements, the mean absolute error was 0.33 eV (29% of the mean size) in rev-vdW-DF2, 0.49 (43%) in r²SCAN+rVV10, 0.33 (29%) in optB88-vdW and 0.29 (25%) in RPBE. In rev-vdW-DF2, all of them were too strong. RPBE's error is mostly that of NH₃ and two alkanes, which it binds too weakly or not at all. In rev-vdW-DF2, 7 differences between them of over 0.2 eV (0.61 on average) were 25% off, and 100% had the right sign. So rev-vdW-DF2 missed our pass mark (0.2 eV and 25%, with differences under 50% off and 85% right in sign). Trends between faces are barely tested. No measured case had a halogen, a precursor or a large ligand, or was on Mo or a compound.", "That check is of clean faces. Among spectators only two values were checked, water's binding among O on Ru and CO's barrier to burning among O on Rh (with 0.44 of a layer, against the measured 0.5), and the mean absolute error was 0.18 eV (20% of the mean size) in rev-vdW-DF2, 0.33 (37%) in r²SCAN+rVV10, 0.18 (21%) in optB88-vdW and 0.27 (30%) in RPBE. These are too few for a pass.", "A lower arrangement may exist. A fragment that is no step's reactant has seldom had such a start.", "Of 161 random states and tops on covered faces, a search twice as long from another seed found one lower by over 0.1 eV for 29 (18%), by 1.12 eV at most, and only a higher one for 25. It found one for 1 of the 2 that had none.", "In 14 random cases with no spin in the narrower cells, VASP's r²SCAN+rVV10 gave the saddles' heights over their two ends within 0.008 eV of this program's on average (1.0% of their mean size), and 0.04 eV at worst."], "search": "The learned potential PET-MAD relaxed 124 starts, and then 64 changes to the lowest. Some were set aside, as it bonded to a spectator (24 starts); it broke up (10 starts). Another learned potential relaxed the lowest again. DFT relaxed 5 of the proposed structures.", "reaction": "SiCl2(g) → SiCl2*", "its_energy_eV": {"covered": {"rev-vdW-DF2": -2.17, "r²SCAN+rVV10": -2.51, "optB88-vdW": -2.18, "RPBE": -1.38, "range": "1.13 eV, 55% of their mean size (0.34 eV without RPBE)", "signs": "agree"}, "clean": {"rev-vdW-DF2": -2.21, "r²SCAN+rVV10": -2.61, "optB88-vdW": -2.17, "RPBE": -1.48}}, "rise_from_the_clean_face_eV": {"rev-vdW-DF2": 0.03, "r²SCAN+rVV10": 0.1, "optB88-vdW": 0.0, "RPBE": 0.1, "range": "0.10 eV, of values near zero (0.10 eV without RPBE)", "signs": "too near zero to tell"}, "in_rev-vdW-DF2": {"bonded": "Si to 2 Si and 1 W", "bonded_on_the_clean_face": "Si to 1 Si and 1 W", "bonds_to_the_slab_Å": {"Si2–Si(s)": [2.37, 2.88], "Si2–W(s)": [2.54]}, "own_bonds_Å": {"Cl1–Si2": 2.13, "Si2–Cl3": 2.11}, "bader_charge_e": -0.22, "bader_charges_e": {"Cl1": -0.72, "Si2": 1.23, "Cl3": -0.73}, "work_function_eV": {"the_layer_alone": 4.98, "with_it": 5.25}, "wavenumbers_cm-1": "49 72 79 139 146 226 297 450 487", "to_the_nearest_spectators_Å": ["Si2–N(l) 3.07", "Si2–N(l) 4.28", "Cl3–N(l) 4.29"], "structure_Å": "Cl1 0.00 0.00 2.23; Si2 -0.25 1.67 0.94; Cl3 -1.44 2.90 2.18; W(s) -0.67 1.12 -1.50; Si(s) -1.48 3.53 -0.87; Si(s) 1.85 2.49 0.21; N(l) 2.64 0.86 0.27; N(l) -3.82 -0.55 0.16; N(l) -3.84 5.78 0.09"}, "doubts": ["Some of these results are doubtful; see the notes after them."], "notes_on_the_results": {"doubts": ["SiCl2*, with the layer, moves an atom of the slab by about 1.0 Å, so it doesn't simply lie on the face as that was cut."]}, "run_times": ["a search for a fragment's layers with the learned potential PET-MAD (102 atoms): 2,433 s on 16 vCPUs (AMD EPYC).", "anneals by molecular dynamics, and relaxations with a learned potential, and not DFT (90 atoms): 114 s on one shared H100.", "relaxations with a learned potential, and not DFT, 2 runs (90 to 93 atoms): 1 to 2 s each on one shared H100.", "rev-vdW-DF2 relaxation of a slab in our DFT code, 10 runs (90 to 93 atoms): 46 to 144 s each on 16 vCPUs (AMD EPYC, Intel Xeon).", "rev-vdW-DF2 single point on a slab in our DFT code, with a search for lower electronic states, 4 runs (90 to 93 atoms): 17 to 862 s each on 16 vCPUs (AMD EPYC, Intel Xeon).", "a search for a fragment's poses with the learned potential PET-MAD (87 atoms): 334 s on 16 vCPUs (AMD EPYC).", "a search for a fragment's poses among spectators with the learned potential PET-MAD (93 atoms): 387 s on 16 vCPUs (AMD EPYC).", "r²SCAN+rVV10 single point on a slab in our DFT code, with a search for lower electronic states, 2 runs (90 to 93 atoms): 153 to 423 s each on 16 vCPUs (Intel Xeon).", "optB88-vdW single point on a slab in our DFT code, with a search for lower electronic states, 2 runs (90 to 93 atoms): 45 to 81 s each on 16 vCPUs (AMD EPYC, Intel Xeon).", "RPBE single point on a slab in our DFT code, with a search for lower electronic states, 2 runs (90 to 93 atoms): 27 to 35 s each on 16 vCPUs (AMD EPYC).", "rev-vdW-DF2 force constants of an adsorbate by finite differences in our DFT code (93 atoms): 241 s on 16 vCPUs (AMD EPYC)."]}